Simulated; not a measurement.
{"title": "AsH₂C(CH₃)₃(g) → AsHC(CH₃)₃* + H*, at the two atoms of one dimer (bare Si and bare Si) on Si(001)-2×1", "sort": "dissociative adsorption", "process": "epitaxy on Si from the vapour, or its doping, pretreatment or contamination", "equation": "AsH₂C(CH₃)₃(g) → AsHC(CH₃)₃* + H*", "surface": "Si(001)-2×1: rows of dimers, eight to a cell. It is clean. The site is the two atoms of one dimer (Si and Si), which are bare. In the equation, * marks a group on the surface.", "molecules": ["tert-butylarsine"], "series": [{"series": "dissociative adsorption, as the reaction changes (crystal: Si; face: (001)-2×1; cover of the other sites: none; at the two atoms of one dimer (bare Si and bare Si))", "what_changes": "the reaction", "here": "AsH₂C(CH₃)₃(g) → AsHC(CH₃)₃* + H*"}, {"series": "dissociative adsorption, as the crystal changes (reaction: AsH₂C(CH₃)₃(g) → AsHC(CH₃)₃* + H*; face: (001)-2×1; cover of the other sites: none; site: the two atoms of one dimer)", "what_changes": "the crystal", "here": "Si, at the two atoms of one dimer (bare Si and bare Si)"}, {"series": "dissociative adsorption, as the face changes (reaction: AsH₂C(CH₃)₃(g) → AsHC(CH₃)₃* + H*; crystal: Si; cover of the other sites: none)", "what_changes": "the face", "here": "(001)-2×1, at the two atoms of one dimer (bare Si and bare Si)"}, {"series": "dissociative adsorption, as the cover of the other sites changes (reaction: AsH₂C(CH₃)₃(g) → AsHC(CH₃)₃* + H*; crystal: Si; face: (001)-2×1; at the two atoms of one dimer (bare Si and bare Si))", "what_changes": "the cover of the other sites", "here": "none"}, {"series": "dissociative adsorption, as the site changes (reaction: AsH₂C(CH₃)₃(g) → AsHC(CH₃)₃* + H*; crystal: Si; face: (001)-2×1; cover of the other sites: none)", "what_changes": "the site", "here": "at the two atoms of one dimer (bare Si and bare Si)"}, {"series": "dissociative adsorption, as the site's atoms change (reaction: AsH₂C(CH₃)₃(g) → AsHC(CH₃)₃* + H*; crystal: Si; face: (001)-2×1; cover of the other sites: none; site: the two atoms of one dimer)", "what_changes": "the site's atoms", "here": "at the two atoms of one dimer (bare Si and bare Si)"}], "method": {"slab": "The slab has 7 atomic layers, and was built at the bulk's r²SCAN+rVV10 lattice constants. Its lowest two layers are held, as is the underside's ending of H. The top's reconstruction and cover were chosen, and weren't tested against others. For this record DFT relaxed all but the 64 held atoms of the slab's 144 (Si₁₁₂H₃₂), in a periodic cell of 15.37 by 15.37 Å at 90° (2.36 nm²) that is 27.5 Å high.", "dft": "Plane-wave PAW DFT in our DFT code, with a cutoff of 510 eV (around which the plane waves fade out), the single k-point (0.25, 0.25), Gaussian smearing of 0.02 eV and a dipole correction. Each gas is one molecule in a box, at the same cutoff. Structures were converged on r²SCAN+rVV10's own forces, to 0.03 eV/Å unless a doubt says otherwise, by our optimiser, in which a learned potential only chooses the next point. Each energy is then a single point with a search for lower electronic states, magnetic ones included. The values in HSE06-D3(BJ), rev-vdW-DF2 and RPBE are such single points on r²SCAN+rVV10's structures, and not those methods' own minima or saddles. RPBE has no dispersion term, so can put a state that dispersion binds, as it does a large adsorbed molecule, far too high.", "search": "Paths were searched with the potential PET-MAD (PET-MAD-S 1.6, learned from r²SCAN without spin), with D3(BJ) added. From 2 choices of reacting atoms it relaxed 224 poses with the bonds half made, tried to climb from 32 of them to saddles, and drove the bonds from 20 other starts, and found 18 paths, repeats included. Some of those tries were on this slab with its other bare atoms of group IV capped by H, since the potential can let them catch the fragments. A saddle from there was only a first guess on the bare slab. 3 of the lowest paths were then tried in DFT. The record gives one that runs downhill from the gas if there is one, and otherwise the lowest, preferring those without side reactions. Each saddle has a negative curvature in DFT, and was followed down on both sides. A lower path, or another reaction altogether, may exist. Any barrier between the gas and the path's start wasn't searched for in DFT.", "zero_point_terms": "They are harmonic, from the vibrations of 10 atoms at and around the reacting bonds, with all the others held. Each is for r²SCAN+rVV10's own states, and needn't suit a method whose value is between others. None is given for a value whose free molecule isn't wholly among those atoms.", "warnings": "The optimiser's points go through the program's interface for dynamics, which can warn of a trajectory's energy whenever the search jumps to an unrelated structure. A real change of electronic state at a given structure shows against its single point, and is then listed as a doubt."}, "known_errors": ["This sort of step missed our check against measurements. Against 3 measured activation energies of hydrides' and HCl's sticking on Si(001) and Ge(001), with zero-point terms added and the lowest of our mechanisms for each, r²SCAN+rVV10 was off by 0.33 eV on average (98% of their mean size), and too low in each. On the same structures the error was 0.26 eV (77%) in HSE06-D3(BJ), 0.21 eV (62%) in rev-vdW-DF2, 0.19 eV (57%) in RPBE. An apparent activation energy of sticking is only a rough measure of the saddle's energy from the gas.", "In 94 random steps of this kind, a second search with two to four times the tries found a path more than 0.1 eV lower, or one with no barrier, in 6, where barriers averaged 1.0 eV. Six slower ones hadn't ended, and neither search can find a mechanism that wasn't among its routes.", "On our structures, mostly of non-metals, VASP's single points repeated 133 of r²SCAN+rVV10's barriers to 0.008 eV on average (1% of their mean size), and 159 reaction energies to 0.012 eV (1%). A finer k-mesh moved such values by under 0.01 eV on average (under 1%), and by 0.17 eV at most.", "Energies are electronic ones, extrapolated to no smearing, with no zero-point, thermal or entropy terms and no spin–orbit coupling. They hold for this slab and coverage, and the slab's size wasn't varied for this case."], "doubts": ["Some of these results are doubtful; see the notes after them."], "reacting_bonds": {"site_and_mechanism": "AsHC(CH₃)₃ goes to a surface Si atom and H to the other", "bonds_to_form": ["As145–Si12", "H159–Si11"], "bonds_to_break": ["As145–H159"]}, "outcome": "One saddle was found on the path.", "values": [{"quantity": "barrier", "definition": "The energy of the saddle less that of the adsorbed complex. The path itself starts 0.15 eV above the latter, and no barrier between those two was calculated.", "eV": null}, {"quantity": "saddle's energy from the gas", "definition": "The energy of the saddle less that of the reactants apart. It's negative where the saddle lies below the gas's level.", "eV": {"r²SCAN+rVV10": -0.95, "HSE06-D3(BJ)": -1.11, "rev-vdW-DF2": -0.79, "RPBE": -0.07}, "agreement": "The slab's 3 methods with dispersion agree on the sign, and span 0.32 eV, or 34% of r²SCAN+rVV10's value. RPBE, without dispersion, has the same sign as r²SCAN+rVV10."}, {"quantity": "reverse barrier", "definition": "The energy of the saddle less that of the path's end.", "eV": {"r²SCAN+rVV10": 1.69, "HSE06-D3(BJ)": 1.65, "rev-vdW-DF2": 1.59, "RPBE": 1.42}, "agreement": "The slab's 3 methods with dispersion span 0.10 eV, or 6% of r²SCAN+rVV10's value.", "zero_point_term_to_add_eV": {"r²SCAN+rVV10": -0.07}}, {"quantity": "adsorption energy", "definition": "The energy of the adsorbed complex less that of the reactants apart. It's negative where the gas binds, before it reacts. Only places near the reacting sites were searched.", "eV": {"r²SCAN+rVV10": -1.6, "HSE06-D3(BJ)": -1.84, "rev-vdW-DF2": -1.4, "RPBE": -0.47}, "agreement": "The slab's 3 methods with dispersion agree on the sign, and span 0.44 eV, or 28% of r²SCAN+rVV10's value. RPBE, without dispersion, has the same sign as r²SCAN+rVV10."}, {"quantity": "reaction energy", "definition": "The energy of the path's end less that of the reactants apart. It's negative where the step releases energy. The product is the minimum in which this path ends, and may not be the lowest.", "eV": {"r²SCAN+rVV10": -2.64, "HSE06-D3(BJ)": -2.76, "rev-vdW-DF2": -2.38, "RPBE": -1.49}, "agreement": "The slab's 3 methods with dispersion agree on the sign, and span 0.38 eV, or 14% of r²SCAN+rVV10's value. RPBE, without dispersion, has the same sign as r²SCAN+rVV10."}, {"quantity": "reaction energy to the lowest product found", "definition": "The same equation's energy, to the lowest product of a separate search over sites and conformers, which a learned potential proposed and DFT relaxed. No path to that product was calculated. This case's series take this value. Its route or site, before it relaxed: AsHC(CH₃)₃ goes to a surface Si atom and H to the other. In it Si11 is bonded to Si23, Si27, As145 and Si12; Si12 is bonded to H159, Si28, Si24 and Si11; As145 is bonded to H160, C146 and Si11; H159 is bonded to Si12.", "eV": {"r²SCAN+rVV10": -2.76, "HSE06-D3(BJ)": -2.88, "rev-vdW-DF2": -2.51, "RPBE": -1.58}, "agreement": "The slab's 3 methods with dispersion agree on the sign, and span 0.37 eV, or 13% of r²SCAN+rVV10's value. RPBE, without dispersion, has the same sign as r²SCAN+rVV10."}], "rate_constants": {"about": "log₁₀ of rates in s⁻¹ over one saddle at one site, by harmonic transition-state theory. Each takes its method's energies, and r²SCAN+rVV10's quantum vibrations of the atoms that the zero-point terms cover, with those under 50 cm⁻¹ raised to that. The spread is that of the methods with dispersion. It isn't the whole error, since tunnelling, other paths, anharmonic motion and the other atoms' entropy are left out. None is given where a barrier is too low for the theory, or from a molecule that the method binds by under 3kT. They haven't been checked against measurements, and aren't rates of growth or etching.", "tables": [{"of": "Backwards from the path's end over the saddle.", "rates": [{"celsius": 400, "log10_per_second": {"r²SCAN+rVV10": 0.9, "HSE06-D3(BJ)": 1.2, "rev-vdW-DF2": 1.6, "RPBE": 2.9}, "spread_in_decades": 0.7}, {"celsius": 600, "log10_per_second": {"r²SCAN+rVV10": 3.8, "HSE06-D3(BJ)": 3.9, "rev-vdW-DF2": 4.3, "RPBE": 5.3}, "spread_in_decades": 0.5}, {"celsius": 800, "log10_per_second": {"r²SCAN+rVV10": 5.5, "HSE06-D3(BJ)": 5.7, "rev-vdW-DF2": 6.0, "RPBE": 6.8}, "spread_in_decades": 0.5}, {"celsius": 1000, "log10_per_second": {"r²SCAN+rVV10": 6.8, "HSE06-D3(BJ)": 6.9, "rev-vdW-DF2": 7.1, "RPBE": 7.8}, "spread_in_decades": 0.3}]}]}, "notes": ["HSE06-D3(BJ)'s values are less sure, since the program warned of the surface before the step, the saddle, the path's end and the adsorbed complex (dispersion reference change)."], "states": {"about": "All of these are r²SCAN+rVV10's, unless a key names another method. An atom's number is its place in the cell, and a bonded neighbour is any atom within about 1.3 times the sum of the covalent radii, which at a saddle can be a mere contact. Energies count from the surface before the step, with any arriving gas far away. An imaginary wavenumber is from DFT's curvature along a direction that the optimiser's model gave, so its size is a lower limit. Stiff vibrations are the harmonic ones above 1300 cm⁻¹, of the atoms around the reacting bonds alone. Bader's charges are left out where their basins were doubtful, and on a slab with covalent bonds between like atoms, where their signs can mislead. Löwdin's are on another scale, and are too positive by the electrons that their orbitals miss, as their mean shows. A slab's gap and edges are those of the whole thin slab at its k-points, surface states and underside included, so they aren't the material's own. Those points omit Γ, so they can overstate even the slab's gap, and serve only to compare states. Where a molecule has no bound empty level, its LUMO is a state of its box. The dipole is the whole cell's, and is positive where its positive end is on top.", "in_order": [{"state": "the surface before the step", "is": "a minimum", "bonded_neighbours_Å": {"Si11": "Si12 2.34, Si23 2.39, Si27 2.39", "Si12": "Si24 2.33, Si28 2.33, Si11 2.34"}, "loewdin_charges_e": {"Si11": -0.12, "Si12": 0.24, "mean of all atoms": 0.04}, "gap_eV": {"r²SCAN+rVV10": 0.58, "HSE06-D3(BJ)": 0.96}, "band_edges_from_the_vacuum_eV": {"r²SCAN+rVV10": {"highest_filled": -5.34, "lowest_empty": -4.76}, "HSE06-D3(BJ)": {"highest_filled": -5.51, "lowest_empty": -4.55}}, "dipole_e_Å": -0.33}, {"state": "the arriving gas", "is": "a molecule of AsC₄H₁₁", "lengths_Å": {"As145–H159": 1.52}, "stiff_vibrations_per_cm": [2159, 2173], "bonded_neighbours_Å": {"As145": "H160 1.52, H159 1.52, C146 2.01", "H159": "As145 1.52"}, "loewdin_charges_e": {"As145": 0.2, "H159": 0.0, "mean of all atoms": 0.03}, "homo_lumo_gap_eV": {"r²SCAN+rVV10": 5.76, "HSE06-D3(BJ)": 5.99}}, {"state": "the adsorbed complex", "is": "a minimum off the path, the lowest that was found with the gas whole, which may lie at another site", "energy_eV": -1.6, "lengths_Å": {"As145–H159": 1.5, "As145–Si11": 2.41, "As145–Si12": 3.54}, "stiff_vibrations_per_cm": [2243, 2265], "bonded_neighbours_Å": {"Si11": "Si23 2.37, Si27 2.37, Si12 2.43, As145 2.41", "Si12": "Si24 2.39, Si28 2.39, Si11 2.43", "As145": "H160 1.50, H159 1.50, C146 1.98, Si11 2.41", "H159": "As145 1.50"}, "loewdin_charges_e": {"Si11": 0.1, "Si12": -0.2, "As145": 0.55, "H159": 0.05, "mean of all atoms": 0.04}, "gap_eV": {"r²SCAN+rVV10": 0.63, "HSE06-D3(BJ)": 1.0}, "dipole_e_Å": 0.52, "other_bonds_since_the_reactants": "Si11–As145 formed"}, {"state": "the path's start", "is": "a minimum", "energy_eV": -1.45, "lengths_Å": {"As145–Si12": 2.41, "H159–Si11": 3.5, "As145–H159": 1.5}}, {"state": "the saddle", "is": "a saddle", "energy_eV": -0.95, "lengths_Å": {"As145–Si12": 2.39, "H159–Si11": 2.14, "As145–H159": 1.64}, "angles_deg": {"H159–As145–Si12": 86, "As145–H159–Si11": 113}, "imaginary_wavenumber_per_cm": 749, "stiff_vibrations_per_cm": [1504, 2199], "bonded_neighbours_Å": {"Si11": "Si23 2.37, Si27 2.38, Si12 2.42", "Si12": "Si28 2.35, Si24 2.35, Si11 2.42, As145 2.39", "As145": "H160 1.51, H159 1.64, C146 2.03, Si12 2.39", "H159": "As145 1.64"}, "loewdin_charges_e": {"Si11": -0.14, "Si12": 0.08, "As145": 0.38, "H159": 0.05, "mean of all atoms": 0.04}, "gap_eV": {"r²SCAN+rVV10": 0.56, "HSE06-D3(BJ)": 0.93}, "dipole_e_Å": 0.42}, {"state": "the path's end", "is": "a minimum", "energy_eV": -2.64, "lengths_Å": {"As145–Si12": 2.38, "H159–Si11": 1.49, "As145–H159": 3.27}, "stiff_vibrations_per_cm": [2127, 2163], "bonded_neighbours_Å": {"Si11": "H159 1.49, Si27 2.35, Si23 2.35, Si12 2.40", "Si12": "Si24 2.37, Si28 2.38, Si11 2.40, As145 2.38", "As145": "H160 1.53, C146 2.01, Si12 2.38", "H159": "Si11 1.49"}, "loewdin_charges_e": {"Si11": 0.18, "Si12": 0.08, "As145": 0.15, "H159": -0.04, "mean of all atoms": 0.04}, "gap_eV": {"r²SCAN+rVV10": 0.6, "HSE06-D3(BJ)": 0.98}, "dipole_e_Å": -0.05}]}, "structures": {"about": "Positions in Å of the reacting groups and the atoms that hold them, with the vacuum along +z. The slab is periodic in its plane, so two bonded atoms may be printed a cell apart. The minima and saddles are r²SCAN+rVV10's.", "the path's start": "Si11 8.24 7.69 15.27; Si12 10.63 7.69 14.81; Si23 7.79 5.87 13.79; Si24 11.40 5.69 13.81; Si27 7.79 9.50 13.79; Si28 11.39 9.69 13.81; As145 11.09 7.71 17.18; C146 12.85 7.73 18.09; C147 13.57 8.99 17.63; H148 14.57 9.02 18.07; H149 13.69 9.02 16.55; H150 13.03 9.89 17.95; C151 12.60 7.74 19.59; H152 13.57 7.75 20.11; H153 12.05 8.63 19.91; H154 12.06 6.85 19.93; C155 13.56 6.45 17.66; H156 14.57 6.43 18.10; H157 13.02 5.56 17.99; H158 13.68 6.40 16.58; H159 10.35 6.58 17.83; H160 10.36 8.88 17.78", "the saddle": "Si11 8.37 7.67 15.18; Si12 10.76 7.70 14.81; Si23 7.80 5.84 13.78; Si24 11.41 5.68 13.79; Si27 7.79 9.52 13.80; Si28 11.41 9.71 13.79; As145 10.81 7.68 17.19; C146 12.48 7.38 18.32; C147 13.33 8.62 18.08; H148 14.28 8.50 18.61; H149 13.57 8.75 17.02; H150 12.85 9.53 18.44; C151 12.05 7.26 19.77; H152 12.95 7.14 20.39; H153 11.53 8.15 20.12; H154 11.41 6.39 19.93; C155 13.15 6.12 17.81; H156 14.07 5.96 18.37; H157 12.52 5.24 17.93; H158 13.42 6.21 16.75; H159 9.22 7.27 17.11; H160 10.53 9.14 17.47", "the path's end": "Si11 8.42 7.69 14.96; Si12 10.82 7.68 15.04; Si23 7.78 5.79 13.73; Si24 11.40 5.72 13.83; Si27 7.78 9.59 13.73; Si28 11.41 9.65 13.84; As145 10.90 7.45 17.41; C146 12.82 7.74 17.92; C147 13.41 8.98 17.26; H148 14.46 9.10 17.56; H149 13.40 8.90 16.17; H150 12.86 9.88 17.54; C151 12.83 7.90 19.44; H152 13.86 8.02 19.79; H153 12.27 8.79 19.75; H154 12.40 7.03 19.94; C155 13.57 6.47 17.53; H156 14.62 6.54 17.83; H157 13.13 5.59 18.01; H158 13.55 6.31 16.45; H159 7.83 7.69 16.33; H160 10.46 8.90 17.59"}, "notes_on_the_results": {"doubts": ["The program warned of the lowest product in HSE06-D3(BJ) (dispersion reference change)."]}, "run_times": ["relaxations with the learned potential PET-MAD and D3(BJ) (144 atoms): 34 s on 8 vCPUs (AMD EPYC).", "r²SCAN+rVV10 relaxation in our DFT code, with the learned potential PET-MAD choosing the steps, 12 runs (144 to 160 atoms): 44 to 420 s each on 16 vCPUs (AMD EPYC, Intel Xeon).", "r²SCAN+rVV10 single point in our DFT code, with a search for lower electronic states, 15 runs (144 to 160 atoms): 110 to 576 s each on 16 vCPUs (AMD EPYC, AMD EPYC 9755, Intel Xeon).", "search for the step's paths with the learned potential PET-MAD and D3(BJ), 2 runs (160 to 174 atoms): 2,618 to 3,608 s each on 16 vCPUs (AMD EPYC, Intel Xeon).", "r²SCAN+rVV10 relaxation of a molecule in our DFT code, with the learned potential PET-MAD choosing the steps (16 atoms): 36 s on 8 vCPUs (AMD EPYC).", "r²SCAN+rVV10 single point of a molecule in our DFT code, with a search for lower electronic states (16 atoms): 24 s on 8 vCPUs (AMD EPYC).", "r²SCAN+rVV10 search for saddles and their ends in our DFT code, with the learned potential PET-MAD choosing the steps (160 atoms): 1,388 s on 16 vCPUs (AMD EPYC).", "search for the lowest product with the learned potential PET-MAD and D3(BJ) (160 atoms): 753 s on 16 vCPUs (AMD EPYC).", "rev-vdW-DF2 single point in our DFT code, with a search for lower electronic states, 2 runs (144 to 160 atoms): 59 to 83 s each on 16 vCPUs (AMD EPYC).", "RPBE single point in our DFT code, with a search for lower electronic states, 2 runs (144 to 160 atoms): 51 to 61 s each on 16 vCPUs (AMD EPYC).", "HSE06-D3(BJ) single point in our DFT code, with a search for lower electronic states (160 atoms): 31 s on one H100.", "rev-vdW-DF2 single point of a molecule in our DFT code, with a search for lower electronic states (16 atoms): 18 s on 8 vCPUs (AMD EPYC).", "RPBE single point of a molecule in our DFT code, with a search for lower electronic states (16 atoms): 15 s on 8 vCPUs (AMD EPYC).", "HSE06-D3(BJ) single point of a molecule in our DFT code, with a search for lower electronic states (16 atoms): 27 s on 8 vCPUs (AMD EPYC).", "HSE06-D3(BJ) single point in our DFT code, with a search for lower electronic states (144 atoms): 22 s on one H200.", "rev-vdW-DF2 single points on 3 structures in our DFT code, with a search for lower electronic states (160 atoms): 204 s on 16 vCPUs (AMD EPYC).", "RPBE single points on 3 structures in our DFT code, with a search for lower electronic states (160 atoms): 197 s on 16 vCPUs (AMD EPYC).", "HSE06-D3(BJ) single points on 3 structures in our DFT code, with a search for lower electronic states (160 atoms): 70 s on one H100.", "r²SCAN+rVV10 force constants by finite differences in our DFT code, 4 runs (144 to 160 atoms): 368 to 1,126 s each on 16 vCPUs (AMD EPYC).", "r²SCAN+rVV10 force constants by finite differences in our DFT code (16 atoms): 74 s on 8 vCPUs (AMD EPYC)."]}